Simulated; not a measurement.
{"formula": "Y2InGe", "space_group": "P2_1/m", "property": "plasma frequency and Fermi velocity", "method": {"name": "r²SCAN", "program": "The DFT code and BoltzTraP2 26.3.1", "known_error": "In our tests on 28 metals, its plasma frequencies missed the measured ones by 13% in the median and were mostly too high, most of all in the magnets Fe and FeSn, at 1.7 and 2.6 times the measured."}, "notes": ["BoltzTraP2 interpolated the bands from 708 irreducible k-points. The sums over the Fermi surface are at 300 K, without spin–orbit coupling. The plasma frequency is Drude's, unscreened. All electrons are taken to have one mean free path λ, which isn't calculated. Correlations that make electrons heavier are left out."], "values": {"plasma_frequency_eV": 3.23, "rms_fermi_velocity_1e5_m_per_s": 3.94, "resistivity_times_mean_free_path_1e-16_ohm_m2": 19.7, "lowest_plasma_frequency_eV": 1.94, "highest_plasma_frequency_eV": 4.59, "resistivity_times_mean_free_path_along_best_axis_1e-16_ohm_m2": 9.95, "resistivity_times_mean_free_path_along_worst_axis_1e-16_ohm_m2": 53.5}, "structure": {"cell": {"a": 6.008, "b": 4.096, "c": 8.688, "beta": 107.62}, "sites": [["Y", "2e", 0.1906, 0.25, 0.4192], ["Y", "2e", 0.7216, 0.25, 0.9397], ["In", "2e", 0.6225, 0.25, 0.2922], ["Ge", "2e", 0.1228, 0.25, 0.7957]], "relaxed_in": "r²SCAN", "starting_structure": "a calculated one from the Alexandria database"}, "ground_state": {"method": "r²SCAN", "program": "dft", "energy_above_hull_meV_per_atom": 49, "magnetic_order": "none"}, "notes_on_the_results": {"notes": ["The plasma frequency is 4.59 eV along b, 2.54 at 11° from a and 1.94 at 11° from the normal to the ab plane, with a root mean square of 3.23. On their own k-mesh, these sums have 0.65 states per eV and atom at the Fermi level.", "The resistivity times λ is 9.95 × 10⁻¹⁶ Ω m² along b, 30.5 at 9° from a and 53.5 at 9° from the normal to the ab plane, with a harmonic mean of 19.7."]}, "run_times": {"this_property": ["r²SCAN single point with band energies, 5 runs (8 atoms, 240 k-points): from 8 s (bands at 110 k-points) to 15 s (bands at 708 k-points) on 16 vCPUs (AMD EPYC), summing to 61 s.", "BoltzTraP2, band interpolation and Boltzmann transport, 3 runs (8 atoms, 5 bands): from 3 s (110 irreducible k-points) to 4 s (708 irreducible k-points) on 4 vCPUs (AMD EPYC), summing to 10 s.", "Together these used 17 vCPU-minutes."]}}